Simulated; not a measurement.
{"formula": "PaHICl", "space_group": "R3m", "property": "magnetic ground state among collinear orders", "method": {"name": "r²SCAN+rVV10", "program": "dft", "known_error": "On compounds of Ce, Yb and the actinides in our tests, it told rightly whether a magnet has a net moment or is an antiferromagnet in 29 of 41, and gave moments to 30 of 43 that have no magnetic order. Its competing phases and elements may have used any of our builds. Put on one zero, their energies agreed within 0.13 meV per atom in nine of ten, but about one magnetic run in fifty ended in another state."}, "notes": ["The moments are spins alone, and a site's is that within a sphere whose radius is about 0.4 of its atom's shortest bond.", "The values with spin–orbit coupling rest on a further run, with no atom moved and the spins started along c. All the others leave it out.", "The polarisation is averaged over about 0.1 eV.", "Few compounds of Pa have been made, so a missing competing phase is likelier than usual.", "A partly filled 5f shell has several states in r²SCAN, and a calculation can end in one that is up to 0.1 eV per atom above the lowest, with another gap and another ranking of the magnetic orders. In our tests, r²SCAN's volumes for metals with moments on uranium, plutonium or americium ran from 6% too small to 15% too large.", "Without a U, r²SCAN+rVV10 can turn an insulating oxide or halide with moments into a metal.", "r²SCAN+rVV10 can give a metal moments that are too large, or that the real one lacks, and can choose the wrong order."], "caution": "Some of these results are doubtful; see the notes after them.", "structure": {"cell": {"a": 3.899, "c": 21.9}, "sites": [["Pa", "3a", 0, 0, 0], ["H", "3a", 0, 0, 0.3353], ["I", "3a", 0, 0, 0.7699], ["Cl", "3a", 0, 0, 0.5827]], "relaxed_in": "r²SCAN+rVV10", "starting_structure": "a calculated one from the Alexandria database"}, "values": {"magnetic_order": "ferromagnetic", "kind_of_order_is_decided_in_this_method": false, "net_moment_μB_per_formula_unit": 2.0, "magnetisation_T": 0.24, "site_moments_μB": {"Pa": 1.18, "H": 0.03}, "spin_polarisation_at_fermi_level_percent": 100, "whole_band_gap_of_the_insulating_spin_eV": 3.63, "with_spin_orbit": {"sizes_of_spin_moments_μB": {"Pa": 1.1}, "net_spin_moment_μB_per_formula_unit": 1.94}, "without_it_on_the_same_k_points": {"sizes_of_spin_moments_μB": {"Pa": 1.18}, "net_spin_moment_μB_per_formula_unit": 2.0}, "list_of_orders": [{"order": "parallel spins", "energy_meV_per_magnetic_atom": 0}, {"order": "spins opposed in none of the Pa–Pa pairs at 3.90 Å, none at 6.75 Å and all at 7.64 Å", "energy_meV_per_magnetic_atom": 0.8}, {"order": "spins opposed in 1/3 of the Pa–Pa pairs at 3.90 Å, 2/3 at 6.75 Å and 5/6 at 7.64 Å", "energy_meV_per_magnetic_atom": 102}, {"order": "spins opposed in 2/3 of the Pa–Pa pairs at 3.90 Å, 2/3 at 6.75 Å and 1/3 at 7.64 Å", "energy_meV_per_magnetic_atom": 171}]}, "ground_state": {"method": "r²SCAN+rVV10", "program": "dft", "energy_above_hull_meV_per_atom": 11}, "notes_on_the_results": {"notes": ["By their coarse meshes of k-points, the list's energies can be several meV off.", "The moments on protactinium are the spins alone, without the orbital moment, which opposes the spin and is usually as large or larger. The real moments on protactinium, and their order, may be quite different, and in many such metals they vanish.", "The magnetic order is undecided, since the lowest states are too close to rank with confidence. One of them has opposed spins and no net moment, and the values are for another.", "This is the lowest state found from 11 collinear starts. The list's distances and energies, per Pa, are from rougher runs with fewer k-points, on the structure relaxed from parallel spins. With the two compared states relaxed and with the full k-points, the best other state lies 0.8 meV per Pa higher. The list leaves out further states, from +171 up.", "It is a half-metal, with its gap in the minority spin. DFT can miss strong correlation in the 5f bands of protactinium, so the real states at the Fermi level may be quite different."]}}